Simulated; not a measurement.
{"formula": "ScMgNi", "space_group": "I4mm", "property": "orbital make-up of the electronic states", "method": {"name": "r²SCAN, with Löwdin's projections of the states", "program": "our DFT code", "known_error": "In our tests on 61 crystals, our DFT code and VASP agreed within 0.05 eV on a centre and 1 point on a share nine times in ten, but another choice of orbitals often changes a share by 10 to 60% of itself, and typically moves a centre by 0.1 eV, or by 0.3 for an early metal's d and 0.7 for a metal's p."}, "notes": ["Our DFT code projects the states on free atoms' orbitals, made orthogonal by Löwdin's method, and our own script averages over energy, so counts and shares are approximate.", "A shell's centre is the mean energy of the middle 80% of its filled states, over all its element's atoms, and its marks are the means around their 10% and 90% points. Its count includes its share of the bonds, so a formally empty shell has one too.", "Energies are from the Fermi level, and states are counted down to −12 eV, or −17 for Sc 3d. A shell may have gaps between its marks, so its centre is a mean and needn't be a level. Weight in a distant band can pull a mark far out, and the centre too.", "Densities of states are of both spins, and are converged to about 5%, except beside narrow peaks and in dips. Those at the Fermi level are averaged over about 0.1 eV, so beside a steep edge they take in its tail.", "The rest of the states lies in shells that aren't named, such as most elements' outer s, or in no orbital, as between the atoms. Most metals' empty p shells aren't projected on, so their neighbours' counts and shares take in part of that weight.", "The d shell of Sc is wide enough to take in part of the neighbours' states, so its weight in the filled states and at the Fermi level can be too high."], "structure": {"cell": {"a": 3.149, "c": 10.82}, "sites": [["Sc", "2a", 0, 0, 0], ["Mg", "2a", 0, 0, 0.2744], ["Ni", "2a", 0, 0, 0.6298]], "relaxed_in": "r²SCAN", "starting_structure": "a calculated one from the Alexandria database"}, "values": {"filled_shells": {"Sc 3d": {"electrons_per_atom": 2.0, "centre_eV": -1.82, "lower_mark_eV": -3.3, "upper_mark_eV": -0.4}, "Ni 3d": {"electrons_per_atom": 9.0, "centre_eV": -2.01, "lower_mark_eV": -2.7, "upper_mark_eV": -1.2}}, "states_at_the_fermi_level_per_eV_per_atom": 0.56, "mean_states_per_eV_per_atom_in_ranges_from_the_fermi_level": {"−1.5 to 0 eV": 0.62, "−0.3 to 0 eV": 0.54, "0 to 0.3 eV": 0.65, "0 to 1.5 eV": 0.8}, "shares_at_the_fermi_level_percent": {"Sc 3d": 39, "Ni 3d": 25, "the rest": 36}, "states_at_the_fermi_level_per_eV_per_atom_of_its_element": {"Sc 3d": 0.65, "Ni 3d": 0.43}}, "ground_state": {"method": "r²SCAN", "program": "our DFT code", "energy_above_hull_meV_per_atom": 92, "magnetic_order": "none"}, "notes_on_the_results": {"notes": ["Within 1.5 eV of the Fermi level the density of states, per eV and atom and averaged over about 0.1 eV, is highest (1.29) at +1.00 eV. It stays above half of that from +0.18 to +1.18 eV. Within 1.5 eV of the Fermi level it is lowest (0.53) at −0.30 eV.", "The remaining notes are on the crystal's structure and ground state.", "Another structure of this formula, one from Alexandria in space group Cmcm, lies 86 meV per atom below the crystal."]}, "run_times": {"this_property": ["Our DFT code, r²SCAN single point with density of states (3 atoms, 12×12×12 k-mesh, 22×22×22 k-mesh for the density of states): 24 s on 4 vCPUs (AMD EPYC)."]}}